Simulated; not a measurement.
{"formula": "CaAl9ZrO15(BO3)", "space_group": "P6_3/m", "property": "band gap under pressure", "method": {"name": "r²SCAN, from cells of slightly less and more volume with the shape and atoms relaxed, at 0 K", "program": "dft", "known_error": "In our tests of r²SCAN on nine mostly stiff crystals without moments, the gap's dE/d ln V was on average 1.0 eV from the measured one and its dE/dP 7 meV per GPa, though a soft crystal's error per GPa can be many times that."}, "notes": ["The remaining notes are on the crystal's structure and ground state.", "The gap in r²SCAN is typically 20 to 30% too narrow, by our tests."], "values": {"gap_slope_with_pressure_meV_per_GPa": 19.5, "gap_slope_with_log_volume_eV": -4.26, "least_direct_gap_slope_with_log_volume_eV": null, "hydrostatic_bulk_modulus_GPa": 218}, "structure": {"cell": {"a": 8.723, "c": 8.463}, "sites": [["Ca", "2b", 0, 0, 0], ["Al", "6h", 0.005, 0.3371, 0.25], ["Al", "12i", 0.0182, 0.3614, 0.5782], ["Zr", "2c", "1/3", "2/3", 0.25], ["B", "2d", "2/3", "1/3", 0.25], ["O", "6h", 0.1098, 0.781, 0.25], ["O", "6h", 0.5525, 0.3987, 0.25], ["O", "12i", 0.1071, 0.8071, 0.5821], ["O", "12i", 0.118, 0.5229, 0.0927]], "relaxed_in": "r²SCAN", "starting_structure": "a calculated one from the Materials Project"}, "ground_state": {"method": "r²SCAN", "program": "dft", "energy_above_hull_meV_per_atom": 0, "band_gap_eV": 5.46, "magnetic_order": "none"}, "notes_on_the_results": {"notes": ["With 2% less and more volume (steps of 0.02 in ln V), and the shape and atoms relaxed, the pressure changes by +4.55 and −4.19 GPa, which is a bulk modulus of 218 GPa. Each 1% of volume changes a by 0.32% and c by 0.35%.", "The r²SCAN gap changes by +84 meV when squeezed and by −86 meV when stretched, so dE/d ln V is −4.26 eV and dE/dP is 19.5 meV per GPa.", "The least direct gap is given no slope, since the cell folds the bands of a smaller one.", "The remaining notes are on the crystal's structure and ground state.", "The crystal's relaxation began in space group P6_3 with 60 atoms in the primitive cell, and ended within 0.03 Å of the higher symmetry of space group P6_3/m."]}, "run_times": {"this_property": ["r²SCAN relaxation in a fixed cell, 5 runs (60 atoms, 5×5×5 k-mesh): from 21 s (1 step) to 52 s (5 steps) on 16 vCPUs (AMD EPYC), summing to 3.1 min.", "r²SCAN single point with band energies, 3 runs (60 atoms, 3×3×3 k-mesh, bands at 22 k-points): 17 to 19 s each on 16 vCPUs (AMD EPYC), summing to 55 s.", "Together these used 64 vCPU-minutes."]}}